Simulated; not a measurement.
{"formula": "Cu2WS4", "space_group": "I-42m", "property": "point defect", "of": {"defect": "interstitial H"}, "method": {"name": "r²SCAN+rVV10 supercell at one k-point, searched from several starting structures in PBEsol, corrected for its size, and set against HSE06's band edges", "program": "VASP 6.6.1, with our DFT code for the band edges and the permittivity, and pydefect 0.10.1 for the correction"}, "notes": ["Charges from +1 to −1 were calculated, in a supercell of 56 atoms whose images lie 10.8 Å apart. There, at one mean-value k-point, away from Γ, VASP relaxed eleven defect structures with PBEsol, and then, with r²SCAN+rVV10, the best at each charge that the defect held. A relaxation stops, often at its first step in the second functional, once it is predicted to gain under 4 meV more in the first or 8 meV in the second, and that gain is counted. One that runs out of steps may have up to 50 meV left. The size correction (after Kumagai and Oba) uses a static permittivity of 5.0 to 7.5 by axis.", "H₂ is taken as no richer than at 1000 K and 1 bar, and all else is at 0 K. Steam and hydrogen's other gaseous compounds are counted only as solids at 0 K, so in a crystal that hydrogen reduces easily the true formation energy is higher.", "Only its likeliest places were calculated, so a lower one may have been missed. Only the nearest neighbours are listed, so longer bonds may be left out.", "The remaining notes are on the crystal's structure and ground state.", "r²SCAN+rVV10 puts Cu's and Ag's filled d levels too high, so such a compound's gap is typically 0.6 to 1.1 eV too narrow, and can close."], "values": {"host_band_gap_eV": 2.33, "stable_charges": [1, 0, -1], "transition_levels": [{"charges": "+1/0", "above_valence_band_eV": 1.26, "below_conduction_band_eV": 1.07}, {"charges": "0/-1", "above_valence_band_eV": 2.05, "below_conduction_band_eV": 0.28}], "formation_energy_with_fermi_level_at_valence_band_top_eV": {"+1": 0.6, "0": 1.87, "-1": 3.92}, "formation_energy_with_fermi_level_in_mid_gap_eV": 1.77, "growth_for_these_energies": {"favours_the_defect": "most", "chemical_potentials_from_elements_at_0_K_eV": {"H": -0.71}, "in_equilibrium_with": ["H₂ gas at 1000 K and 1 bar"]}, "unpaired_electrons": {"+1": 0, "0": 1, "-1": 0}, "capture_of_a_carrier": {"charge_before": 0, "captures": "hole", "zero_phonon_line_eV": 1.26, "relaxation_energy_eV": 0.19, "mean_phonon_energy_meV": 41, "huang_rhys_factor": 4.7, "classical_barrier_to_nonradiative_capture_eV": 1.48, "emission_peak_if_radiative_eV": 1.07, "emission_width_at_300_K_eV": 0.26}}, "structure": {"cell": {"a": 5.393, "c": 10.119}, "sites": [["Cu", "4c", 0, 0.5, 0], ["W", "2a", 0, 0, 0], ["S", "8i", 0.239, 0.239, 0.1274]], "relaxed_in": "r²SCAN+rVV10", "starting_structure": "a measured one from the Crystallography Open Database"}, "ground_state": {"method": "r²SCAN+rVV10", "program": "our DFT code", "energy_above_hull_meV_per_atom": 39, "magnetic_order": "none"}, "repeats": [{"of": "the study of a defect", "report": ["With r²SCAN+rVV10, our DFT code recomputed the charge states that are stable or nearly so, on VASP's structures, with its own PAW files and elemental energies. The conditions of growth, the permittivity and HSE06's shift of the band edges weren't recomputed. Our DFT code's orbitals weren't examined, so VASP's runs decide which states count, and which of them move with a band edge. VASP's values are in brackets. Counting from the valence-band top, it has (+1/0) at 1.27 eV (1.26 eV); (0/−1) at 2.02 eV (2.05 eV). The defect's formation energy in mid-gap is 1.78 eV (1.77 eV), and its cost as H⁺ at the valence-band top is 0.61 eV (0.60 eV), and its emission peaks at 1.08 eV (1.07 eV). The band is 0.26 eV wide (0.26 eV) at 300 K, but that keeps the phonons' energy from VASP's forces. The light is that of the transition that was picked from VASP's levels, and its relaxation is 0.19 eV (0.19 eV)."], "run_times": {"this_calculation": ["Our DFT code, r²SCAN+rVV10 single point, 5 runs (1 k-point): from 15 s (57 atoms, charged cell) to 32 s (57 atoms, spin-polarised) on 4 vCPUs (AMD EPYC), summing to 1.7 min.", "pydefect, finite-size charge corrections, 3 runs: 2 s each on 4 vCPUs (AMD EPYC), summing to 6 s.", "Our DFT code, r²SCAN+rVV10 single point with band energies, 2 runs (7 atoms, 147 k-points): 7 s (bands at 4 k-points) and 9 s (bands at 26 k-points) on 4 vCPUs (AMD EPYC).", "Together these used 8.2 vCPU-minutes."]}}], "notes_on_the_results": {"notes": ["Aligned by the mean electrostatic potential, HSE06's valence-band top lies 0.50 eV below r²SCAN+rVV10's, and its conduction-band bottom 0.23 eV above r²SCAN+rVV10's, whose gap is 1.60 eV with the supercell's settings. These values leave out spin–orbit coupling, which narrows the ground state's gap by 0.02 eV. Unless it is said below, a deep level stays put while those edges move, so its depth changes by that edge's shift.", "At a charge of +1, it has 1 S at 1.38 Å. At a charge of 0, with one unpaired electron and 68% of the atoms' spin on one W, it has 1 S at 1.37 Å. At a charge of −1, it has 1 W at 1.73 Å.", "At a charge of 0 the defect can capture a hole from the valence-band top, which frees 1.26 eV. The atoms then move, by 2.8 amu^½ Å in mass-weighted distance, and give 0.19 eV to phonons, so the emission peaks at 1.07 eV. By the forces that set off that motion, the phonons' mean energy is 41 meV, and so the Huang–Rhys factor is 4.7. That makes the band 0.21 eV wide at half its height in the cold, and 0.26 eV at 300 K. The two states' parabolas cross 1.5 eV up, which is the classical barrier to capture without light. Any error in HSE06's gap passes into these energies. Stiff modes rule the phonons' mean energy, so the Huang–Rhys factor is a lower bound. In our tests in GaN, this method's emission peaks were 0.15 to 0.9 eV too low."], "on_the_method": {"known_error": "This sort of defect wasn't checked systematically, but donors' levels deeper than 0.1 eV were 0.4 eV from measured ones on average, and anion vacancies' 0.6 eV; formation energies were 0.5 eV off for Schottky and Frenkel pairs, nearly all in halides, and a like calculation of neutral oxygen vacancies was 0.8 eV off."}}, "run_times": {"this_property": ["Our DFT code, r²SCAN single point, 2 runs (7 atoms): 7 s (75 k-points) and 10 s (245 k-points) on 4 vCPUs (AMD EPYC).", "Our DFT code, r²SCAN single point with band energies, 3 runs (7 atoms, 75 k-points): from 9 s (bands at 12 k-points) to 14 s (bands at 63 k-points) on 4 vCPUs (AMD EPYC), summing to 34 s.", "Our DFT code, HSE06 single point with band energies (7 atoms, 75 k-points, bands at 5 k-points): 45 s on 16 vCPUs (AMD EPYC).", "Our DFT code, r²SCAN single point with band energies (7 atoms, 147 k-points, bands at 4 k-points): 9 s on 4 vCPUs (AMD EPYC).", "Our DFT code, r²SCAN DFPT Γ-point phonons, permittivity and Born charges with their ground state (7 atoms, 5×5×5 k-mesh, further k-points of its own for the field's response): 22 s on 16 vCPUs (AMD EPYC).", "pydefect, finite-size charge corrections, 13 runs: 2 to 3 s each on 4 vCPUs (AMD EPYC), summing to 29 s.", "Its runs, timed or not, include those on the perfect crystal, and any on an element, but not those behind its hull of competing phases."]}}